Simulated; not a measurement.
{"formula": "KHg2RuCl8", "space_group": "P-1", "property": "effective masses", "method": {"name": "r²SCAN+rVV10 without spin–orbit coupling or phonons, as the bare bands' conductivity masses, averaged over each edge's carriers at 300 K", "program": "The DFT code and BoltzTraP2 26.3.1"}, "notes": ["A carrier's mass is the harmonic mean over directions.", "The distance to the next band is the least at one k-point, among the states within 0.1 eV of the edge.", "Spin–orbit coupling on its heavy atoms can change the masses markedly.", "The moments are held in their order, which a real crystal may have lost at 300 K. Another order, even of nearly the same energy, can halve or double a heavy mass.", "Values are capped at 50 mₑ. A heavier mass is only rough, and the interpolation's noise can make it far too light.", "The remaining notes are on the crystal's structure and ground state.", "Without a U, the gap in r²SCAN+rVV10 of a compound with moments on an open d shell can be several times too narrow.", "The magnetic orders were compared without spin–orbit coupling, which is strong on Ru, and can change which is lowest.", "r²SCAN+rVV10 can choose the wrong magnetic order, or give one to a crystal that really has none."], "caution": "Some of these results are doubtful; see the notes after them.", "values": {"electron_mass_mₑ": "over 50", "electron_masses_by_direction_mₑ": {"at 9° from [111]": "over 50", "at 21° from [01−1]": "over 50", "at 17° from [1−1−1]": "over 50"}, "electron_density_of_states_mass_mₑ": 20, "effective_density_of_conduction_states_at_300_K_per_cm3": 2.2e+21, "distance_to_the_next_conduction_band_of_its_spin_eV": 1.17, "hole_mass_mₑ": 5.1, "hole_masses_by_direction_mₑ": {"at 2° from the normal to the bc plane": 1.9, "at 9° from c": 30, "at 9° from the normal to the ac plane": "over 50"}, "hole_density_of_states_mass_mₑ": 8.4, "effective_density_of_valence_states_at_300_K_per_cm3": 6.1e+20, "distance_to_the_next_valence_band_of_its_spin_eV": 0.04}, "structure": {"cell": {"a": 6.616, "b": 6.319, "c": 7.775, "alpha": 95.71, "beta": 91.88, "gamma": 91.17}, "sites": [["K", "1a", 0, 0, 0], ["Hg", "2i", 0.4846, 0.4807, 0.2419], ["Ru", "1g", 0, 0.5, 0.5], ["Cl", "2i", 0.1911, 0.7448, 0.6883], ["Cl", "2i", 0.1187, 0.6673, 0.2666], ["Cl", "2i", 0.2868, 0.2801, 0.4764], ["Cl", "2i", 0.4009, 0.234, 0.9485]], "relaxed_in": "r²SCAN+rVV10", "starting_structure": "a calculated one from the Alexandria database"}, "ground_state": {"method": "r²SCAN+rVV10", "program": "dft", "energy_above_hull_meV_per_atom": 18, "magnetic_order": "antiferromagnetic", "kind_of_order_is_decided_in_this_method": false}, "notes_on_the_results": {"notes": ["Electrons: 210 mₑ at 9° from [111], 250 at 21° from [01−1] and 300 at 17° from [1−1−1], with a harmonic mean of 250. Their density-of-states mass, with all bands and valleys, is 19.5 mₑ. At the edge's own wavevector, the next band of its spin lies 1.53 eV higher. Among the states within 0.1 eV of the edge, that vertical distance falls to about 1.17 eV.", "Holes: 1.86 mₑ at 2° from the normal to the bc plane, 29.8 at 9° from c and 65 at 9° from the normal to the ac plane, with a harmonic mean of 5.12. Their density-of-states mass, with all bands and valleys, is 8.40 mₑ. At the edge's own wavevector, the next band of its spin lies 0.14 eV lower. Among the states within 0.1 eV of the edge, that vertical distance falls to about 0.04 eV.", "The gap of these bands, 0.85 eV, is well under HSE06's, 2.26, so their edges may be other states than the real ones, or have other shapes.", "The magnetic cell is twice as large as the crystal's primitive cell. That folds the bands, so the next band can be the same one, brought from another wavevector.", "The remaining notes are on the crystal's structure and ground state.", "The crystal's relaxation moved far from the starting structure.", "The magnetic order is undecided, since the lowest states are too close to rank with confidence.", "The gap depends on the order: in r²SCAN+rVV10 and on the same k-points, another state, with a net moment of 1.0 μB per formula unit, has a gap that is 0.15 eV narrower."], "on_the_method": {"known_error": "We have no test on magnets or on bands as narrow as its electrons' and holes', whose masses depend strongly on the functional, and whose real carriers often hop as small polarons."}}, "run_times": {"this_property": ["r²SCAN+rVV10 single point with band energies, 6 runs (24 atoms, 63 k-points, spin-polarised): from 43 s (bands at 42 k-points) to 3.3 min (bands at 320 k-points) on 16 vCPUs, summing to 11 min.", "BoltzTraP2, band interpolation and Boltzmann transport (24 atoms, 10 bands, 546 irreducible k-points): 3 s on 4 vCPUs (AMD EPYC).", "Together these used 3.0 vCPU-hours."]}}